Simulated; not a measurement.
{"film": "amorphous In–Zn oxide (In:Zn = 1:3)", "defect": "one added H", "series": "Added H atoms in amorphous In–Zn oxide (In:Zn = 1:3), from site to site", "method": "Plane-wave PAW DFT in our DFT code, at the one k-point (¼, ¼, ¼) and at the film's own fixed lattice. r²SCAN found the structures, with the middle of a smooth cutoff at 330 eV in the searches and then at 540 eV. HSE06, DD-PBE0 and HISS are single points at those structures, at 510 eV. DD-PBE0 has 1/ε∞ = 0.252 of exact exchange, by the film's calculated ε∞, and HISS is a double range-separated hybrid. An even number of electrons was relaxed without spin, and then tested for a lower magnetic state in r²SCAN, but in the hybrids only at saddles with a narrow gap. \"HSE06, relaxed\" is no single point, but has each structure converged again in HSE06. At each charge DFT relaxed starting structures about the site, and for a full shell that stayed there a learned potential proposed more. The lowest form at the site was taken, which needn't be the lowest in the cell. Where hops were searched, it then settled, step by step, into any lower minimum that it reaches with its electrons kept, either over less than 0.2 eV or, if that minimum is no hop away, by a way no higher than its lowest hop. Values are for the settled form unless they say otherwise. H was searched throughout one sphere, of radius 3.5 Å about an O, so its forms lie at different places. At +1 it's a hydroxyl. At −1 it was searched as H⁻ on metal, and separately as a hydroxyl beside two electrons that metals trap within 4.2 Å of the H, and a level takes the lower of those in each method unless it says otherwise. That second search mostly began by drawing two metals together as the O between them made way. It had no learned potential, hops or settling, so how fast its form arises is unknown, and charge 0 wasn't started from it. A formation energy has the Fermi level at the conduction edge, counts O from ½O₂ and H from ½H₂ at rest, and has Kumagai and Oba's correction for a charge's images. A level (q/q′) is the Fermi level at which those charges tie. Levels are counted from the same method's conduction edge in the perfect cell, with its atoms at rest, so a negative one is in the gap and a positive one in the band. That edge is at Γ, from a 2×2×2 mesh. Electrons that spread over more than a quarter of the atoms are the band's, and give no value. Atoms' shares and charges, lengths and harmonic wavenumbers are r²SCAN's. A free energy adds the ideal gas and three modes for each atom that comes or goes, and no other change in the film's vibrations or edges. To see whether the glass itself had relaxed, each full shell's form was undone, with any missing O put back in the best of up to 25 holes. A form one hop away wasn't, and may include such a gain. It's the end of one of the lowest few hops, and others may end lower. In, Ga and Zn count as bonded to O within 2.65, 2.35 and 2.5 Å, and to H within 2.45, 2.2 and 2.25. A bond to O is broken or made if it passes that by 0.15 Å on both sides. Coordinates are in Å from the O, the vacant site, the H or the middle of two H.", "film's_making": "The film is modelled by 7 cubic, periodic and stoichiometric cells of 153 atoms, with no surface and no hydrogen of their own. A learned potential cooled each from a melt, at 30 K/ps from 1,900 to 700 K, at no pressure. Most compositions were cooled more slowly, but those like this one then tend to crystallise. 3 more of this film's cells were dropped for beginning to crystallise. r²SCAN relaxed the cells to zero pressure, though a cube keeps a shear stress of about 1 GPa, and aged them: it put a vacancy (neutral, and +2) or a proton at each O, or a hydride beside each metal atom, relaxed, undid that and relaxed again, and kept any form that was over 0.04 eV lower with no O–O or metal–metal bond. A wider search can still find lower ones. A sputtered or ALD film isn't made so, and its structure may differ.", "known_errors": "At 34 sites r²SCAN's search was repeated with twice the effort and another seed. Of their 60 forms, 49 kept their energy within 0.05 eV. Seven came out lower, by up to 0.4 eV (about 30% of r²SCAN's gap), and four higher, by up to 0.75. Forms in five compositions were relaxed again in cells eight times as large, in r²SCAN at the lower cutoff and with no new search. Some bare vacancies then gave their electrons to the band, and fell by 0.4 to 1.5 eV (30% of r²SCAN's gap or more), so the small cell can hold forms that a film wouldn't. They were all three neutral ones whose filled level lay within 0.3 eV of the conduction edge, three of 13 from there to 0.7, and seven of nine at +1 within 0.6, but none of 13 deeper forms. With electrons kept at the defect, 39 levels moved by 0.05 eV (root mean square; 4% of that gap), and 81 formation energies by 0.06, but 20 others, in which more than five atoms move over 0.5 Å, by 0.18 (15%). At the same structures, 16 r²SCAN levels differed in VASP by 0.04 eV, and 40 formation energies by 0.07 (root mean squares; 3 and 5% of the gap). From each method's conduction edge, 29 levels lay on average 0.57 eV higher in r²SCAN than in the RPA with G₀W₀'s edge, and 0.40 higher in HSE06 (19 and 14% of G₀W₀'s gap). DD-PBE0's and HISS's differed from the RPA's by 2 and 5% of it (root mean squares), though their gaps are 17% wider. Those tests were made before the hydroxyl was searched at −1. With about twice the starts its energy stayed within 0.05 eV at 17 of 24 sites, fell at six, by up to 0.3 eV (about 25% of r²SCAN's gap), and rose at one, by 0.4. A site then also starts from the whole cell's other minima, which lowered about one in eight, by a median of 0.3 eV and up to 1.2. Others may be missed by as much. In cells eight times as large, 20 forms with two electrons trapped beside one H were relaxed again too. Five of the nine whose filled level lay over r²SCAN's conduction edge or within 0.3 eV of it gave them to the band, but none of 11 deeper ones. With their electrons kept, their levels moved by 0.05 eV (root mean square; 3% of r²SCAN's gap). With the hydroxyl, 13 r²SCAN levels differed in VASP by 0.02 eV (2% of the gap), and 11 lay on average 0.57 eV over the RPA's, HSE06's 0.36 over, DD-PBE0's 0.04 under and HISS's 0.06 over (19, 12, 1 and 2% of G₀W₀'s gap). The correction for images puts its whole charge at the H, which by a model of two point charges lowers its level by about 0.02 eV.", "lab_check": "We found no measured thermodynamic level or formation energy of this defect in an amorphous film, so those and their trends with composition are unchecked. r²SCAN and HSE06 make H a shallow donor in crystalline ZnO, In₂O₃ and β-Ga₂O₃, as H or muonium is observed to be, while DD-PBE0 and HISS put its (+1/−1) level 0.3 eV under β-Ga₂O₃'s conduction edge. In dense amorphous InGaZnO₄ each method makes the lowest H⁺ stabler than the lowest H⁻ up to the conduction edge, in all eight cells, and in HSE06 no neutral atom was stable at any of 58 sites, as measured carriers and muons imply. A hydroxyl beside two trapped electrons, which was searched after that check, is stabler than the cell's lowest H⁺ at the edge in one of them in DD-PBE0 and HISS, and in none in r²SCAN or HSE06. With no bar set, H⁻'s filled level there (at the 50 or so sites where it stood out from the valence band) was on average 27% shallower in HSE06 than a measured state that grows with H but may be OH's, and 3 to 6% deeper in HISS and DD-PBE0. Five of hydrogen's harmonic wavenumbers in crystalline ZnO and In₂O₃ were 5.3% from measured ones in r²SCAN (root mean square, with the stretches' anharmonicity taken out), which just misses our bar of 5%. HSE06's gap of amorphous InGaZnO₄ is 21% under measured ones, and DD-PBE0's and HISS's are 8 to 9% over.", "cell": {"atoms": "In18 Zn54 O81", "side_Å": 12.4, "film's_density_g/cm³": 6.03}, "site": "cell 5, site 93, an O that was chosen at random, apart from its cell's others", "cell's_gap_eV": {"r²SCAN": 1.01, "HSE06": 2.14, "DD-PBE0": 2.84, "HISS": 3.02, "HSE06, relaxed": 2.17}, "calculated_static_permittivity_in_the_correction": 13.3, "charges": [{"charge": "+1", "starting_structures": "54, of which 12 went to another place or bonding", "hydrogen_is": "a hydroxyl", "hydrogen": [{"nearest_O_Å": 0.974, "next_O_Å": 2.13, "between_those_O_Å": 2.82, "nearest_O's_metals": "Zn at 2.07 Å (4 O), In at 2.22 Å (6 O), In at 2.35 Å (6 O)", "Bader_charge_e": 0.57}], "from_the_chosen_site_Å": 2.7, "film's_change": {"furthest_move": "O by 0.83 Å", "move_over_0.5_Å": "2 O and 1 Zn", "bonds_broken": "1 In–O and 2 Zn–O", "bonds_made": "1 In–O and 1 Zn–O"}, "atoms_within_3.5_Å_xyz": "H 0.00 0.00 0.00; O 0.24 -0.55 -0.77; O -1.53 -0.42 1.42; Zn 0.94 0.98 -1.98; In -1.89 -1.49 -0.51; Zn 0.05 0.22 2.47; O -1.35 2.17 -0.28; In 1.29 -2.28 0.15; O 1.50 1.51 1.74; Zn -2.70 1.13 0.63; O 1.41 -1.26 2.37; In 0.33 3.00 0.65; O -0.68 -2.95 0.62; O -3.18 0.08 -0.98; O 3.16 -1.07 0.04; O 1.29 2.86 -1.17; Zn 2.89 0.00 1.74; O -0.44 1.05 -3.28", "H's_wavenumbers_cm⁻¹": [3597, 869, 742], "formation_energy_eV": {"r²SCAN": -0.69, "HSE06": -0.53, "DD-PBE0": -0.23, "HISS": -0.26, "HSE06, relaxed": -0.51}, "of_which_the_images'_correction_in_r²SCAN_eV": 0.08}, {"charge": "0", "searched_without": "any start from the hydroxyl beside trapped electrons, which with one electron may be a form too, and the lowest", "starting_structures": "2, of which 2 gave electrons to the conduction band", "no_form": "r²SCAN found none here, and the hybrids weren't tried."}, {"charge": "−1", "searched_as": "H⁻ on metal", "starting_structures": "45, of which 6 went to another place or bonding and 15 gave electrons to the conduction band", "hydrogen_is": "H on metal", "hydrogen": [{"nearest_O_Å": 2.416, "its_metals": "Zn at 1.61 Å (3 O), In at 1.87 Å (4 O)", "Bader_charge_e": -0.4}], "from_the_chosen_site_Å": 2.47, "film's_change": {"furthest_move": "O by 0.89 Å", "move_over_0.5_Å": "3 O and 1 In", "bonds_broken": "1 In–O and 2 Zn–O", "bonds_made": "2 Zn–O"}, "atoms_within_3.5_Å_xyz": "H 0.00 0.00 0.00; Zn 0.59 -0.52 1.41; In 0.69 1.68 -0.46; O -2.00 -1.35 -0.16; O -1.17 1.61 -1.58; Zn -2.51 0.44 -0.85; O 0.65 -1.30 -2.34; O 2.50 1.06 0.53; O 1.96 -1.84 1.04; O -2.40 1.13 1.27; O 0.43 0.82 2.84; Zn -0.91 -2.77 0.89; Zn -2.47 -0.76 1.70; In -1.37 -1.97 -2.06; O -0.88 -1.69 2.54; O 0.10 3.20 0.84", "H's_wavenumbers_cm⁻¹": [1642, 1215, 497], "highest_filled_Kohn–Sham_level_with_over_8%_on_H,_where_near_or_over_the_valence_edge_eV": {"r²SCAN": -0.77, "HSE06": -1.75, "DD-PBE0": -2.46, "HISS": -2.6, "HSE06, relaxed": -1.76}, "formation_energy_eV": {"r²SCAN": 1.41, "HSE06": 1.3, "DD-PBE0": 0.97, "HISS": 0.84, "HSE06, relaxed": 1.24}, "of_which_the_images'_correction_in_r²SCAN_eV": 0.11, "a_lower_form_one_hop_away": {"hop": "from H on metal to a hydroxyl", "barrier_in_r²SCAN_eV": 1.05, "formation_energy_eV": {"r²SCAN": 0.53, "HSE06": 0.38, "DD-PBE0": 0.07, "HISS": 0.14, "HSE06, relaxed": 0.31}}, "to_add_for_a_free_energy_eV": {"for its H, against 0.05 bar of H₂": {"100 °C": 0.32}}}, {"charge": "−1", "searched_as": "a hydroxyl beside two trapped electrons", "starting_structures": "104, of which 76 gave electrons to the conduction band, 4 trapped their charge elsewhere in the film and 6 went to another place or bonding. The structure given was relaxed from a minimum of another search in this cell", "hydrogen_is": "a hydroxyl", "hydrogen": [{"nearest_O_Å": 0.969, "next_O_Å": 2.46, "between_those_O_Å": 2.69, "nearest_O's_metals": "Zn at 2.06 Å (4 O), Zn at 2.07 Å (3 O), Zn at 2.08 Å (5 O)", "Bader_charge_e": 0.54}], "trapped_electrons": {"of_the_highest_filled_level": "Zn with 3 O has 11% (and gains 0.44 e), Zn with 3 O has 8% (and gains 0.32 e)", "closest_of_those_metals": "Zn–Zn at 2.52 Å, against 3.06 in the perfect film"}, "from_the_chosen_site_Å": 2.61, "film's_change": {"furthest_move": "O by 2.36 Å", "move_over_0.5_Å": "4 O, 3 Zn and 1 In", "bonds_broken": "6 Zn–O", "bonds_made": "1 In–O and 6 Zn–O"}, "atoms_within_3.5_Å_xyz": "H 0.00 0.00 0.00; O -0.72 -0.34 0.55; Zn -0.91 -0.83 -1.92; Zn 0.18 0.16 2.35; Zn -0.20 2.44 -0.03; O 0.42 -2.19 -1.05; Zn -0.54 -2.39 0.64; O 1.69 1.94 0.07; Zn -2.55 0.50 0.06; O 0.55 0.25 -2.57; O 1.92 -0.69 1.75; O -1.70 1.80 -1.08; Zn 2.19 -1.69 0.03; O -0.34 2.23 1.91; In 2.30 0.96 -1.66; O -2.85 -0.93 -1.30", "H's_wavenumbers_cm⁻¹": [3656, 772, 750], "trapped_electrons'_Kohn–Sham_level_eV": {"r²SCAN": -0.54, "HSE06": -1.32, "DD-PBE0": -2.0, "HISS": -1.96, "HSE06, relaxed": -1.33}, "formation_energy_eV": {"r²SCAN": 1.18, "HSE06": 1.09, "DD-PBE0": 0.77, "HISS": 0.84, "HSE06, relaxed": 1.06}, "of_which_the_images'_correction_in_r²SCAN_eV": 0.08, "relaxed_at_+1,_in_r²SCAN_at_the_lower_cutoff": {"over_the_form_given_at_+1_eV": 0.21, "film's_furthest_atom_from_its_first_place_Å": 0.82}}], "level_(+1/−1)_from_the_conduction_edge_eV": {"r²SCAN": 0.93, "HSE06": 0.81, "DD-PBE0": 0.5, "HISS": 0.55, "HSE06, relaxed": 0.79}, "that_level_with_each_form_at_−1_eV": {"searched as H⁻ on metal": {"r²SCAN": 1.05, "HSE06": 0.91, "DD-PBE0": 0.6, "HISS": 0.55, "HSE06, relaxed": 0.87}, "searched as a hydroxyl beside two trapped electrons": {"r²SCAN": 0.93, "HSE06": 0.81, "DD-PBE0": 0.5, "HISS": 0.55, "HSE06, relaxed": 0.79}}, "that_level_with_the_lower_forms_one_hop_away_eV": {"r²SCAN": 0.61, "HSE06": 0.45, "DD-PBE0": 0.15, "HISS": 0.2, "HSE06, relaxed": 0.41}, "stable_charge_at_the_conduction_edge,_before_any_hop": {"r²SCAN": "+1", "HSE06": "+1", "DD-PBE0": "+1", "HISS": "+1", "HSE06, relaxed": "+1"}, "those_methods_agree_on_it": true, "repeats": [{"method": "Exact exchange with RPA correlation in our DFT code, on r²SCAN's orbitals, with a screening cutoff of 200 eV and at the same k-point and structures. The program warns of so coarse a mesh, but in one InGaZnO₄ cell a 2×2×2 one moved a level and two barriers by under 0.01 eV (about 1% of a barrier). The gap and the edge are G₀W₀'s, on r²SCAN, with a 2×2×2 mesh and a screening cutoff of 100 eV, and the images' correction is r²SCAN's.", "cell's_gap_eV": 2.5, "level_(+1/−1)_with_the_first_form_at_−1,_from_the_conduction_edge_eV": 0.58}], "notes": ["In the second form at −1, the search's lowest form didn't keep its electrons at the full cutoff, so this is the next that did, which lay 0.06 eV higher in the search.", "In the second form at −1, the film doesn't go back once the defect is undone, but in r²SCAN stays 0.30 eV over where it began."], "note_on_the_runs": "A run of rough relaxations has up to four, with the time of all and the steps of the longest.", "run_times": ["rough r²SCAN relaxations of a search, in our DFT code, 32 runs (153 to 154 atoms): 42 to 545 s each on 8 vCPUs (AMD EPYC, Intel Xeon).", "relaxations with a learned potential, and not DFT, 2 runs (154 atoms): 5 to 9 s each on one shared H100.", "r²SCAN relaxation and single point, in our DFT code, 8 runs (153 to 154 atoms): 168 to 273 s each on 8 vCPUs (AMD EPYC, Intel Xeon).", "single points in HSE06, DD-PBE0, HISS, with the search for lower states, in our DFT code, 3 runs (153 to 154 atoms): 33 to 40 s each on one H200.", "HSE06 relaxation and single point, in our DFT code, 3 runs (153 to 154 atoms): 17 to 19 s each on one H200.", "r²SCAN force constants by finite differences, in our DFT code, 3 runs (154 atoms): 262 to 478 s each on 8 vCPUs (AMD EPYC, Intel Xeon).", "the molecule H₂ in each method, in our DFT code (2 atoms): 55 s on one H200.", "rough r²SCAN relaxations of a search, in our DFT code, 30 runs (153 to 154 atoms): 103 to 1,745 s each on 4 vCPUs (AMD EPYC, Intel Xeon).", "single points in HSE06, DD-PBE0, HISS, with the search for lower states, in our DFT code (154 atoms): 46 s on one H100.", "HSE06 relaxation and single point, in our DFT code (154 atoms): 23 s on one H100.", "single point with r²SCAN, then GW, in our DFT code (153 atoms): 31 s on one H200.", "single point with r²SCAN, then the RPA, in our DFT code, 2 runs (154 atoms): 66 to 71 s each on one H200.", "single points in r²SCAN, HSE06, DD-PBE0, HISS, with the search for lower states, in our DFT code (153 atoms): 93 s on one H200.", "single points in HSE06, with the search for lower states, in our DFT code (153 atoms): 32 s on one H200."]}